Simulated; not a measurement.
{"defect": "H in place of O", "place": "9.8 Å from the electrode's outer plane at interface 1, in the monoclinic HfO₂", "stack": "monoclinic HfO₂(010) between Mo(110) electrodes with 5.6 more O per nm²", "series": ["H in place of O, in a stack of monoclinic HfO₂(010) between Mo(110) electrodes with 5.6 more O per nm², by its depth", "Impurities in place of O in the middle of the oxide, in a stack of monoclinic HfO₂(010) between Mo(110) electrodes with 5.6 more O per nm², by the element", "H in place of O in the middle of the oxide, for monoclinic HfO₂ between electrodes, by the electrode"], "model": "The clean cell has 255 atoms and an area of 107 Å², with sides of 10.6 and 10.2 Å. It repeats the electrode and the oxide with no vacuum, so it's a shorted capacitor with two interfaces, whose outer planes of metal are 21.5 Å apart. The electrode is 5 atomic planes of bcc Mo(110). It's strained by +2.5% and −1.0% in the plane, to fit the oxide, which has r²SCAN's lattice. The oxide has 6 O atoms beyond its formula for each interface. From interface 1 to 2, its planes of 8 cations have 14, 16, 16, 16, 16, 16, 16 and 14 O atoms before, between and after them. The learned potential PET-MAD annealed its faces from 2200 K, with springs that kept the electrode whole and the layers from mixing. r²SCAN took the lowest of 3 such stacks, tried 14 local disturbances on it (none of the last round lowered it by over 0.06 eV), and relaxed its atoms and period. It is one model, and a real interface has many structures.", "method": "Plane-wave PAW DFT, with waves that fade out about a cutoff of 510 eV and end at 561, a shifted 2×2×1 k-mesh and 0.2 eV of Gaussian smearing, extrapolated to none. The meta-GGA r²SCAN and the screened hybrid HSE06 each relaxed all the atoms, and the meta-GGA LAK is a single point on r²SCAN's structures. Each functional's last run had a search for lower electronic states, and a free spin unless a note says otherwise. A hybrid gives the oxide the widest gap of these, and is the least suited to the metal. The learned potential PET-MAD relaxed 12 starts at this site. r²SCAN relaxed 1 of the resulting forms, and then the lowest with its ions moved as for a higher and a lower charge. HSE06 began from r²SCAN's lowest, from any near rival of another charge, and with those moves if a level lay near the Fermi level. Before r²SCAN's lowest form was chosen, another learned potential relaxed 64 distortions of the best so far, which gave no new form to try. The lattice is the clean stack's. Every formation energy includes r²SCAN's step to a 4×4×1 mesh, which is +0.01 eV. The oxide's band edges are its bulk's in the same functional, lined up by the potential at its inner atoms. The cell is neutral, so any charge on the defect comes from the electrodes, whose Fermi level sets it. Every value is for this cell's 9.4 × 10¹³ defects per cm², with no correction to a lone defect. Inside the oxide that density favours smaller charges, lowers a positive defect's levels and raises a negative one's. No value has vibrations or temperature.", "known_errors": "Against 10 measured barriers for electrons, in stacks with stoichiometric interfaces, HSE06 was 1.34 eV off on average (42% of their size), mostly too low. That failed our check, as it did no better between like cases than predicting no change. Against 8 measured barriers for electrons, in stacks with oxidised interfaces, HSE06 was 0.80 eV off on average (25% of their size), mostly too low. That failed our check, as it did no better between like cases than predicting no change. A defect's shift of the barrier had the measured sign in 9 of 9 cases in HSE06, as a median over sites, though 7 of those medians were under 0.1 eV. No formation energy or size of a shift was checked. Where this model's barriers differ from a real gate's, a defect inside the oxide can take another charge there, and its energy differs by about its charge times that. In r²SCAN, doubling the cell's area (at one k-point) lowered the formation energies of charged defects inside the oxide by 0.07 to 0.21 eV in HfO₂ (four cases, averaging 3.5% of their mean size) and by 0.4 to 0.5 eV in SiO₂ (three, 23%). It moved two in amorphous Al₂O₃ by −0.1 and +0.7 eV, the second of which had rebuilt the small cell's glass, and two at an interface by up to 0.06 eV. A harder search, from other random starts, agreed within 0.02 eV in 22 of 23 sampled cases, and lowered one O vacancy in a glass by 1.4 eV (23%). Both used only PET-MAD. Further starts from another learned potential lowered 5 of 50 cases by over 0.1 eV, by a median of 0.4 eV (19%) and up to 4.8, and the method says whether this case had those. No search annealed, so a lower form can still be missed, above all in a glass.", "conventions": "A formation energy exchanges atoms with H₂ molecules and O₂ molecules. Edges and peaks count from the Fermi level, and the near atoms' places from the defect, with z rising through the oxide from interface 1 to 2. The barrier runs from the Fermi level to the oxide's conduction edge, and HSE06's is for its own relaxed stack. The bands' shift fades towards a far electrode because the two are shorted. A peak is one in the density of Kohn–Sham states on the oxide's atoms near the defect, between −5 and +2.8 eV, and isn't a charge transition level. An orbital of both spins that lay wholly on those atoms would count as two states. The defect's charge state counts from the clean site, and is inferred from the count of electrons, the spin and the electrode's gain of Bader electrons, where those agree. Other charge states are given if they were found within 0.7 eV in r²SCAN, or 0.35 in HSE06. The electrode's gain is a tenth to four fifths of the charge, since the oxide's polarisation offsets part of it, and its outer layer can take part.", "the_site_in_the_clean_stack_in_r²SCAN": [{"atom": "O154", "bonds_angstrom": ["Hf 2.04", "Hf 2.06", "Hf 2.14"], "bader_charge": -1.34}], "formation_energy_eV": {"HSE06": 5.1, "LAK": 5.27, "r²SCAN": 5.31}, "inferred_charge_state": {"HSE06": "+1", "LAK": "+1", "r²SCAN": "+1"}, "electron_barrier_of_the_clean_interface_eV": {"HSE06": 1.67, "LAK": 1.47, "r²SCAN": 1.32}, "agreement_of_the_functionals": {"formation_energy": "the same sign in all, with a spread of 0.21 eV, or 4% of its mean size"}, "relaxed_structure": {"HSE06": {"bonds_angstrom": {"H256": {"Hf162": 2.11, "Hf159": 2.19, "Hf138": 2.19}}, "largest_move_of_a_host_atom_angstrom": {"within 5 Å": 0.14, "beyond": 0.06}, "near_atoms_angstrom": {"H256": [0.0, 0.0, 0.0], "Hf162": [0.05, 1.76, 1.17], "Hf159": [-1.74, -1.12, 0.71], "Hf138": [0.98, -1.17, -1.57], "O144": [-0.46, -2.35, -0.45], "O167": [-1.63, 0.64, 1.75], "O142": [2.58, -0.05, -0.74], "O143": [-2.57, -0.05, -0.8], "O178": [0.99, 0.6, 2.53], "O130": [0.92, 0.61, -2.58], "O150": [1.31, 2.54, -0.33], "O146": [-1.31, 2.55, -0.44], "O174": [-0.32, -1.96, 2.21], "O148": [2.16, -2.5, -0.37], "O126": [-0.34, -2.01, -2.99], "Hf135": [-2.59, 1.68, -1.93], "Hf160": [0.9, -3.38, 1.13]}}, "r²SCAN": {"bonds_angstrom": {"H256": {"Hf162": 2.11, "Hf138": 2.17, "Hf159": 2.19}}, "largest_move_of_a_host_atom_angstrom": {"within 5 Å": 0.14, "beyond": 0.06}}}, "electrons": {"HSE06": {"oxide_edges_nearest_the_defect_in_the_clean_stack_eV": {"valence": -4.06, "conduction": 1.62}, "those_edges_as_the_layer_of_defects_shifts_them_eV": {"valence": -4.41, "conduction": 1.28}, "peaks_that_it_adds_in_that_gap": "none found", "bader_electrons_gained_by_the_electrode": 0.38, "bader_charges": {"H256": -0.64, "Hf162": 2.71, "Hf159": 2.73, "Hf138": 2.73}, "their_changes_from_the_clean_stack": {"Hf162": -0.06, "Hf159": -0.04, "Hf138": -0.04}, "spin_on_the_near_atoms_muB": 0.0, "shift_of_the_oxide's_bands_eV_by_distance_from_that_interface": {"4 Å": -0.15, "7 Å": -0.3, "11 Å": -0.34, "15 Å": -0.25, "17 Å": -0.12}}, "LAK": {"oxide_edges_nearest_the_defect_in_the_clean_stack_eV": {"valence": -3.39, "conduction": 1.42}, "those_edges_as_the_layer_of_defects_shifts_them_eV": {"valence": -3.72, "conduction": 1.09}, "peaks_that_it_adds_in_that_gap": "none found", "bader_electrons_gained_by_the_electrode": 0.39, "bader_charges": {"H256": -0.66, "Hf162": 2.72, "Hf138": 2.74, "Hf159": 2.74}, "their_changes_from_the_clean_stack": {"Hf162": -0.06, "Hf138": -0.04, "Hf159": -0.04}, "spin_on_the_near_atoms_muB": 0.0, "shift_of_the_oxide's_bands_eV_by_distance_from_that_interface": {"4 Å": -0.15, "7 Å": -0.29, "11 Å": -0.33, "15 Å": -0.24, "17 Å": -0.11}}, "r²SCAN": {"oxide_edges_nearest_the_defect_in_the_clean_stack_eV": {"valence": -3.31, "conduction": 1.27}, "those_edges_as_the_layer_of_defects_shifts_them_eV": {"valence": -3.63, "conduction": 0.95}, "peaks_that_it_adds_in_that_gap": "none found", "bader_electrons_gained_by_the_electrode": 0.38, "bader_charges": {"H256": -0.64, "Hf162": 2.67, "Hf138": 2.69, "Hf159": 2.68}, "their_changes_from_the_clean_stack": {"Hf162": -0.06, "Hf138": -0.04, "Hf159": -0.04}, "spin_on_the_near_atoms_muB": 0.0, "shift_of_the_oxide's_bands_eV_by_distance_from_that_interface": {"4 Å": -0.14, "7 Å": -0.27, "11 Å": -0.31, "15 Å": -0.23, "17 Å": -0.11}}}, "run_times": ["search of the defect's forms with the learned potential PET-MAD (255 atoms): 105 s on 16 vCPUs (AMD EPYC).", "relaxation with r²SCAN (255 atoms): 154 s on 16 vCPUs (AMD EPYC).", "single point with r²SCAN, 4 runs (255 atoms): 282 to 1,531 s each on 32 vCPUs (AMD EPYC, Intel Xeon).", "relaxation with r²SCAN, 3 runs (255 atoms): 405 to 1,013 s each on 32 vCPUs (AMD EPYC, Intel Xeon).", "relaxations with a learned potential, and not DFT (255 atoms): 11 s on one shared H100.", "single point with HSE06, 2 runs (255 atoms): 253 to 300 s each on one H100.", "relaxation with HSE06 (255 atoms): 40 s on one H200.", "single point with HSE06 (255 atoms): 215 s on one H200.", "relaxation with HSE06 (255 atoms): 56 s on one H100.", "single point with LAK, 2 runs (255 atoms): 1,455 to 2,631 s each on 32 vCPUs (AMD EPYC, Intel Xeon)."]}